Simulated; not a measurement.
{"formula": "ScAg", "space_group": "Pm-3m", "property": "electron–phonon coupling and superconductivity", "method": {"name": "Harmonic phonons and their coupling to the electrons by linear response in r²SCAN, without spin–orbit coupling, and then the isotropic Eliashberg equations, with an assumed μ* of 0.13, the conventional value (arXiv:cond-mat/9604124), which we take at the phonons' root mean square energy", "program": "dft", "known_error": "In our tests on 39 superconductors it gave 0.3 to 5.5 times the measured transition temperature, and typically 1.3 times, on 20 its λ was typically 1.5 times the value inferred from experiment, and a few metals that hardly superconduct, or don't, got transitions of up to 12 K."}, "notes": ["The mesh of phonons stands for a supercell 14 Å wide. The electrons' smearing of 0.4 eV, with which the phonons were calculated, can hide a weak charge-density wave. For the sums over the Fermi surface, the phonons and their coupling were interpolated onto a much denser mesh.", "Spin fluctuations are left out, and if they are strong here they would lower the transition, or remove it.", "A transition temperature of zero means that none was found down to 0.1 K.", "Our own script gets the gap at 0 K, which is Δ and not 2Δ, from the isotropic transition by Mitrović's fit, the coherence length from that gap, and the penetration depth from λ and the plasma energy, as means over directions for a crystal without defects."], "caution": "Some of these results are doubtful; see the notes after them.", "values": {"electron_phonon_coupling_lambda": 0.4, "lambda_by_the_element_that_moves": {"Sc": 0.14, "Ag": 0.26}, "three_lowest_branches_share_of_lambda_percent": 67, "most_strongly_coupled_share_of_the_zone_that_gives_half_of_lambda_percent": 34, "superconducting_temperature_K": 0.18, "superconducting_temperature_at_other_mu_star_K": {"0.10": 0.42, "0.16": 0}, "superconducting_temperature_anisotropic_K": 0.2, "superconducting_temperature_by_mcmillans_formula_K": 0.22, "superconducting_temperature_by_allen_and_dynes_formula_K": 0.22, "superconducting_gap_meV": 0.027, "london_penetration_depth_nm": 44, "coherence_length_nm": 3100, "sommerfeld_coefficient_with_phonon_enhancement_mJ_per_K2_per_mol_of_formula_units": 4.5, "states_of_both_spins_at_fermi_level_per_eV_per_atom": 0.68, "plasma_energy_eV": 5.4, "root_mean_square_fermi_speed_1e6_m_per_s": 0.57, "coupling_weighted_logarithmic_mean_phonon_energy_meV": 9.9, "coupling_weighted_root_mean_square_phonon_energy_meV": 14, "lambda_times_mean_square_phonon_energy_meV2": 84, "phonon_energy_below_which_half_of_lambda_lies_meV": 7.9, "highest_phonon_energy_meV": 28}, "structure": {"cell": {"a": 3.415}, "sites": [["Sc", "1a", 0, 0, 0], ["Ag", "1b", 0.5, 0.5, 0.5]], "relaxed_in": "r²SCAN", "starting_structure": "a measured one from the Crystallography Open Database"}, "ground_state": {"method": "r²SCAN", "program": "dft", "energy_above_hull_meV_per_atom": 0, "magnetic_order": "none"}, "notes_on_the_results": {"notes": ["The anisotropic transition temperature is from equations that let the gap vary over the Fermi surface, and follow the density of states away from the Fermi level. At a quarter of that temperature, the middle 90% of the states at the Fermi level have gaps of 0.023 to 0.034 meV, a spread of 38% of their mean. With a transition under 1 K, that spread is unsure, and isn't among the values.", "With an eighth of the points on the mesh for the Fermi surface, λ comes out 2% lower, and the transition within 0.1 K. The full mesh's density of states is within 3% of the converged one. The phonons' own mesh wasn't refined. At q = (0.5, 0, 0) and q = (0.5, 0.5, 0) in the reciprocal axes of the cell that is given, where a distortion would double the primitive cell, the phonons are merely interpolated, so an instability there could be missed."]}, "run_times": {"this_property": ["r²SCAN single point (2 atoms, 256 k-points): 3 s on 4 vCPUs (AMD EPYC).", "r²SCAN relaxation, 2 runs (2 atoms, 2 steps): 7 s (2,916 k-points) and 8 s (5,324 k-points) on 4 vCPUs (AMD EPYC).", "r²SCAN DFPT electron–phonon coupling with its ground state, Boltzmann resistivity and Eliashberg equations (2 atoms, 1,458 k-points, 54-point q-mesh, 27,648-point fine k- and q-mesh): 9.6 min on 16 vCPUs (AMD EPYC).", "Together these used 2.6 vCPU-hours."]}}